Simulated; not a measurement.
{"formula": "KLiMnI4", "space_group": "I-4", "property": "effective masses", "method": {"name": "r²SCAN+U+rVV10 without spin–orbit coupling or phonons, as the bare bands' conductivity masses, averaged over each edge's carriers at 300 K", "program": "The DFT code and BoltzTraP2 26.3.1"}, "notes": ["A carrier's mass is the harmonic mean over directions.", "The distance to the next band is the least at one k-point, among the states within 0.1 eV of the edge.", "The masses are averaged over magnetic domains.", "Spin–orbit coupling on its heavy atoms can change the masses markedly.", "The moments are held in their order, which a real crystal may have lost at 300 K. Another order, even of nearly the same energy, can halve or double a heavy mass.", "These masses can depend strongly on the U, and with the same U two codes differed by a quarter in one of our tests. Real carriers in such a crystal may hop as small polarons, which are left out.", "The remaining notes are on the crystal's structure and ground state.", "In our tests on five chlorides and bromides, the gap in r²SCAN with a U was up to 1.5 eV too narrow.", "With spin–orbit coupling a gap in r²SCAN+U+rVV10 is usually too narrow, so it needn't be nearer the real one than the gap without.", "r²SCAN+U+rVV10 can choose the wrong magnetic order, or give one to a crystal that really has none."], "caution": "Some of these results are doubtful; see the notes after them.", "values": {"electron_mass_mₑ": 2.1, "electron_masses_by_direction_mₑ": {"in the ab plane": 1.7, "along c": 3.4}, "electron_density_of_states_mass_mₑ": 1.4, "effective_density_of_conduction_states_at_300_K_per_cm3": 4.2e+19, "distance_to_the_next_conduction_band_of_its_spin_eV": 0.14, "hole_mass_mₑ": 14, "hole_masses_by_direction_mₑ": {"in the ab plane": 17, "along c": 10}, "hole_density_of_states_mass_mₑ": 10, "effective_density_of_valence_states_at_300_K_per_cm3": 8.2e+20, "distance_to_the_next_valence_band_of_its_spin_eV": 0.41}, "structure": {"cell": {"a": 7.753, "c": 9.063}, "sites": [["K", "2a", 0, 0, 0], ["Li", "2b", 0, 0, 0.5], ["Mn", "2c", 0, 0.5, 0.25], ["I", "8g", 0.1984, 0.2254, 0.3436]], "relaxed_in": "r²SCAN+U+rVV10 (U = 1.7 eV on Mn)", "starting_structure": "a calculated one from the Alexandria database"}, "ground_state": {"method": "r²SCAN+U+rVV10", "program": "dft", "energy_above_hull_meV_per_atom": 58, "magnetic_order": "antiferromagnetic"}, "notes_on_the_results": {"notes": ["The magnetic cell is twice as large as the crystal's primitive cell. That folds the bands, so the next band can be the same one, brought from another wavevector.", "The remaining notes are on the crystal's structure and ground state.", "The crystal's relaxation moved far from the starting structure.", "The spins lie 7.1 Å or more apart and hardly couple, so they would be paramagnetic at all but the lowest temperatures."], "on_the_method": {"known_error": "We have no test on magnets or on bands as narrow as its holes', whose masses depend strongly on the functional and the U, and whose real carriers often hop as small polarons."}}, "run_times": {"this_property": ["r²SCAN+U+rVV10 single point with band energies, 6 runs (14 atoms, 72 k-points, spin-polarised): from 15 s (bands at 1 k-point) to 3.3 min (bands at 320 k-points) on 16 vCPUs (Intel Xeon), summing to 9.7 min.", "BoltzTraP2, band interpolation and Boltzmann transport (14 atoms, 14 bands, 227 irreducible k-points): 3 s on 4 vCPUs (AMD EPYC).", "Together these used 2.6 vCPU-hours."]}}